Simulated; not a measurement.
{"formula": "Pd3PtCu6", "space_group": "P2_1/m", "property": "Bader charges", "method": {"name": "r²SCAN, with Bader's analysis of the density", "program": "our DFT code", "known_error": "In our tests on over 100 crystals, our DFT code's and VASP's mean charges of an element differed by 0.01 e in the median, and by about 0.3 e at most, in perchlorates, where our DFT code's match a calculation with all the electrons."}, "notes": ["Sites are numbered by element in the order of the structure's list, and are given only where an element's atoms differ by 0.05 e or more.", "A Bader charge is not an oxidation state: in a salt it's usually smaller, and in an alloy it also counts how the atoms share the space.", "Our own script averages the atoms' charges, and gives any maximum of the density on a bond between two like atoms of a non-metal or metalloid to those atoms.", "Electrons between the atoms, as in an electride, count as an atom's unless the density has a maximum there.", "The values leave out spin–orbit coupling."], "values": {"mean_charges_e": {"Pd": -0.28, "Pt": -0.55, "Cu": 0.23}, "charges_of_unlike_sites_e": {"Pd1": -0.26, "Pd2": -0.31, "Pd3": -0.25, "Cu1": 0.22, "Cu2": 0.28, "Cu3": 0.2, "Cu4": 0.17, "Cu5": 0.29, "Cu6": 0.22}, "mean_basin_volumes_Å3": {"Pd": 15.5, "Pt": 17.4, "Cu": 10.9}}, "structure": {"cell": {"a": 7.25, "b": 4.184, "c": 8.861, "beta": 105.55}, "sites": [["Pd", "2e", 0.0496, 0.25, 0.4008], ["Pd", "2e", 0.2504, 0.25, 0.0026], ["Pd", "2e", 0.85, 0.25, 0.8004], ["Pt", "2e", 0.45, 0.25, 0.604], ["Cu", "2e", 0.1561, 0.25, 0.7058], ["Cu", "2e", 0.3544, 0.25, 0.2998], ["Cu", "2e", 0.5454, 0.25, 0.9034], ["Cu", "2e", 0.6472, 0.25, 0.1995], ["Cu", "2e", 0.748, 0.25, 0.4945], ["Cu", "2e", 0.9418, 0.25, 0.103]], "relaxed_in": "r²SCAN", "starting_structure": "a calculated one from the Alexandria database"}, "ground_state": {"method": "r²SCAN", "program": "our DFT code", "energy_above_hull_meV_per_atom": 15, "magnetic_order": "none"}, "run_times": {"this_property": ["Our DFT code, r²SCAN single point with Bader charges (20 atoms, 320 k-points): 80 s on 16 vCPUs (Intel Xeon)."]}}